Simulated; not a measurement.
{"formula": "CuAl5Se8", "space_group": "C2", "property": "refractive index and optical absorption", "method": {"name": "r²SCAN by independent particles, moved to HSE06's gap, without excitons, local fields, phonons or spin–orbit coupling", "program": "dft", "known_error": "In our tests on 54 crystals with direct gaps over 1.2 eV, it missed the refractive index measured below the gap by 3% on average, while Abbe numbers were about a quarter too high, and absorption near the edge was often only half the measured."}, "notes": ["The onsets share the error of HSE06's gap. In our tests on 80 compounds of Cu or Ag, HSE06 missed the measured gap by 0.35 eV on average, and was usually too narrow.", "The remaining notes are on the crystal's structure and ground state.", "r²SCAN puts Cu's and Ag's filled d levels too high, so such a compound's gap is typically 0.6 to 1.1 eV too narrow, and can close."], "values": {"refractive_index_at_long_wavelengths": 2.39, "electronic_permittivity": 5.72, "refractive_index_at_589_nm": 2.53, "refractive_index_at_589_nm_by_polarisation": {"at 16° from c": 2.52, "along b": 2.53, "at 16° from a": 2.54}, "birefringence_at_long_wavelengths": 0.009, "birefringence_at_589_nm": 0.017, "abbe_number": null, "onset_of_direct_absorption_at_1_per_μm_eV": 2.66, "onset_above_band_gap_eV": 0.39, "onset_of_direct_absorption_at_10_per_μm_eV": 3.74, "direct_absorption_at_589_nm_per_μm": 0, "efficiency_of_an_ideal_solar_cell_0.5_μm_thick_by_direct_absorption_percent": 9.2}, "structure": {"cell": {"a": 7.825, "b": 10.919, "c": 7.829, "beta": 90.22}, "sites": [["Cu", "2a", 0, 0, 0], ["Al", "2a", 0, 0.5138, 0], ["Al", "2b", 0, 0.502, 0.5], ["Al", "2b", 0, 0.9884, 0.5], ["Al", "4c", 0.2379, 0.7514, 0.2439], ["Se", "4c", 0.0023, 0.3729, 0.2481], ["Se", "4c", 0.0131, 0.8698, 0.7503], ["Se", "4c", 0.2462, 0.1287, 0.4942], ["Se", "4c", 0.2479, 0.1322, 0.0074]], "relaxed_in": "r²SCAN", "starting_structure": "a guess, made by putting other elements into another crystal's structure, and relaxing or resizing it with learned potentials"}, "ground_state": {"method": "r²SCAN", "program": "dft", "energy_above_hull_meV_per_atom": 0, "magnetic_order": "none"}, "notes_on_the_results": {"notes": ["Every transition is moved up by 0.67 eV, which makes the least direct gap 2.27 eV, as in HSE06. That is also its band gap.", "The transition across r²SCAN's least direct gap, at Γ, is weak: its Kane energy 2|p|²/m is 0.17 eV, as a mean over polarisations. The first transition at that point whose mean Kane energy is 1 eV or more lies 1.14 eV higher.", "Direct absorption that is under 1 per μm, but can still matter in a thick piece, begins at the least direct gap of 2.27 eV.", "Some polarisation reaches 1 per μm at 2.57 eV, and at 2.93 eV all of them do, a spread of 0.35 eV. The first polarisation lies nearly perpendicular to the bc plane and the last at 15° from c, 84° apart.", "Up to 9 eV, the mean ε₂, smoothed, has a peak of 12 at 6.9 eV.", "The mean index rises by 0.1306 from 656 to 486 nm, for an Abbe number of 11.7, which doesn't count, since the crystal absorbs at or near those wavelengths.", "Sunlight (AM1.5G) offers 9.4 mA/cm² above the band gap of 2.27 eV, of which a film 500 nm thick on a mirror, with no reflection at its front, absorbs 5.1. With only the radiative loss of a perfect absorber with that gap, a film's efficiency would be 9.2%."]}, "run_times": {"this_property": ["HSE06 single point with band energies (14 atoms, 30 k-points, bands at 5 k-points): 50 s on 16 vCPUs (AMD EPYC).", "r²SCAN single point with independent-particle optics, 2 runs (14 atoms, 60 k-points): 51 s (1 k-point for the optics, 25 empty bands) and 10 min (62 empty bands) on 4 vCPUs (AMD EPYC).", "Together these used 57 vCPU-minutes."]}}